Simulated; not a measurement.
{"material": "PbHf₀.₂₅Ti₀.₇₅O₃/LaGa₀.₂₅Sc₀.₇₅O₃ on LaGa₀.₂₅Sc₀.₇₅O₃(001)", "family": "junctions of perovskite oxides", "design": {"substrate": "LaGa0.25Sc0.75O3", "face": "001", "first": "PbHf0.25Ti0.75O3", "second": "LaGa0.25Sc0.75O3"}, "junction": "PbHf₀.₂₅Ti₀.₇₅O₃/LaGa₀.₂₅Sc₀.₇₅O₃ on LaGa₀.₂₅Sc₀.₇₅O₃(001)", "structure": "perovskite", "substrate": "LaGa₀.₂₅Sc₀.₇₅O₃", "face": "(001)", "method": {"program": "dft", "version": "0.2.0 for most permittivities and relaxations of superlattices", "settings": "PAW at 520 eV. Each layer is relaxed in r²SCAN as a strained bulk crystal. Its band edges are those of a dielectric-dependent hybrid, which is PBE0 with its share of exact exchange set once to the inverse of the layer's electronic permittivity in r²SCAN. r²SCAN adds the shifts from a finer k-mesh and from spin–orbit coupling. The potentials at the atoms of an r²SCAN superlattice line up the two layers, whose middles are held while the interfaces relax, and the barriers are the mean of its two interfaces'."}, "check_against_measurements": {"summary": "The barrier for holes was compared with five measured junctions (Schafranek et al., 2011; Treske et al., 2015; Baniecki et al., 2017; Kim et al., 2019; Hoffmann et al., 2026), which are too few for a verdict. Two of the five are photoemission values that their authors think 0.3 and 0.4 eV too small, and two more junctions were left out since laboratories disagree. Its mean error was 0.58 eV in a value, more than the measured values' mean size of 0.34 eV, and 0.43 eV in a change between two junctions, which beats predicting no change (0.73 eV) only through one of the five. Two barriers calculated as 1.1 eV were measured as 0.16 and 0.30 eV, and one calculated as −0.54 eV as 0.15 eV. HSE06, which hadn't been chosen beforehand, did better on the same five, with 0.37 eV in a value and 0.16 eV in a change. The barrier for electrons did worse than predicting no change, with a mean error of 1.2 eV on six junctions, whose values were derived from valence offsets and gaps, or from tunnelling fits that their authors call underestimates (Kim et al., 2017 and 2019; Cho et al., 2021). Alloys and the gaps are unchecked.", "properties": {"barrier for holes": {"bar": "missed, with too few cases, an error in a change of 0.43 eV, against a bar of 0.35 and 0.73 for predicting no change, and an error in a value of 0.58 eV, against a bar of 0.17", "least_change_taken_as_resolved": "0.75 eV"}}, "failed": {"barrier for electrons": "an error in a change of 0.83 eV, against a bar of 0.13 and 0.27 for predicting no change"}}, "warnings": "An alloy is one small ordered cell, the interfaces are undoped, and the atoms don't vibrate. Whether a layer could be grown, or would relax its strain, separate or take another structure, is untested. Each bulk layer keeps a centre of inversion, so a ferroelectric is calculated unpolarised. The superlattice's free planes can polarise. In five junctions with a titanate, barring their moves in the plane changed the r²SCAN line-up by up to 0.05 eV. Relaxed in the DFT code's r²SCAN, eleven alloys' lattice constants lay from 0.1% below to 0.8% above the interpolated ones, so an alloy's strains can be out by that much. Two B cations in equal amounts are in rock-salt order, whose gap may be far from a random alloy's. The layers share an AO plane at one interface and a BO₂ plane at the other, and the barriers are the mean of the two. Those planes leave no charge even where the cations' valences differ, so any electron gas is left out.", "definitions": "The barrier for electrons is the second layer's conduction edge less the first's, and that for holes is the first's valence edge less the second's. Of the four methods, the last is the result, and the only one that the check against measurements speaks of. The substrate only sets the lattice in the plane. Strain is positive under tension, against a lattice that in an alloy is interpolated linearly between calculated ones.", "barriers_from_the_first_layer_into_the_second_eV": {"r²SCAN": {"electrons": 2.415, "holes": 0.408}, "HSE06": {"electrons": 2.637, "holes": 0.706}, "dielectric-dependent hybrid": {"electrons": 2.863, "holes": 1.0}, "that hybrid with spin–orbit coupling": {"electrons": 2.906, "holes": 0.983}}, "calculated_alignment": "straddling (type I)", "layers": [{"material": "PbHf₀.₂₅Ti₀.₇₅O₃", "is_an_ordered_model_of_an_alloy": true, "strains_along_the_cell_vectors_in_the_plane_percent": [0.89, 0.89], "principal_strains_in_the_plane_percent": [0.89, 0.89], "strain_along_the_growth_percent": -0.75, "mean_bonds_A": {"Hf–O": 2.071, "Ti–O": 1.985}, "mean_B_O_B_angles_degrees": {"in the plane": 169.4, "across the plane": 166.4}, "electronic_permittivity_r2scan": 7.07, "share_of_exact_exchange": 0.141, "orbitals_of_the_edges_r2scan": {"valence": {"O 2p": 0.75, "Pb 6s": 0.246}, "conduction": {"Ti 3d": 0.994}}, "gap_eV": {"r²SCAN": 1.805, "HSE06": 2.649, "dielectric-dependent hybrid": 2.527, "that hybrid with spin–orbit coupling": 2.501}, "structure_before_relaxing_A": {"symbols": ["O", "O", "O", "O", "O", "O", "O", "O", "O", "O", "O", "O", "Hf", "Ti", "Ti", "Ti", "Pb", "Pb", "Pb", "Pb"], "cell": [[5.677, 0.0, 0.0], [0.0, 5.677, 0.0], [0.0, 0.0, 7.914877]], "positions": [[1.277325, 1.561175, -0.197891], [4.115825, 1.277325, 0.197891], [1.561175, 4.399675, -0.197891], [4.399675, 4.115825, 0.197891], [0.283822, 0.0, 1.978719], [2.554678, 2.8385, 1.978719], [1.277325, 1.561175, 4.15533], [4.115825, 1.277325, 3.759547], [1.561175, 4.399675, 4.15533], [4.399675, 4.115825, 3.759547], [-0.283822, 0.0, 5.936158], [3.122322, 2.8385, 5.936158], [0.0, 0.0, 0.0], [2.8385, 2.8385, 0.0], [0.0, 0.0, 3.957439], [2.8385, 2.8385, 3.957439], [2.8385, 0.0, 1.978719], [0.0, 2.8385, 1.978719], [2.8385, 0.0, 5.936158], [0.0, 2.8385, 5.936158]]}, "structure_after_relaxing_A": {"symbols": ["O", "O", "O", "O", "O", "O", "O", "O", "O", "O", "O", "O", "Hf", "Ti", "Ti", "Ti", "Pb", "Pb", "Pb", "Pb"], "cell": [[5.677, 0.0, 0.0], [0.0, 5.677, 0.0], [-0.016315, -0.000984, 7.897521]], "positions": [[1.441681, 1.462705, 7.703042], [4.210167, 1.454806, 0.195487], [1.450518, 4.221209, 7.702035], [4.219004, 4.213311, 0.19448], [0.237333, -0.001317, 2.047968], [2.607154, 2.839411, 2.001022], [1.41084, 1.420479, 4.124588], [4.249629, 1.4205, 3.771777], [1.411056, 4.255515, 4.125744], [4.249845, 4.255537, 3.772933], [5.423352, 0.000332, 5.849554], [3.053531, 2.836604, 5.8965], [0.0, -0.0, 0.0], [2.8385, 2.8385, 0.0], [-0.008157, -0.000492, 3.948761], [2.830343, 2.838008, 3.948761], [2.862376, -0.000721, 2.025807], [-0.059799, 2.838242, 2.028785], [2.798309, -0.000264, 5.871715], [0.043484, 2.837774, 5.868736]]}}, {"material": "LaGa₀.₂₅Sc₀.₇₅O₃", "is_an_ordered_model_of_an_alloy": true, "strains_along_the_cell_vectors_in_the_plane_percent": [0.0, 0.0], "principal_strains_in_the_plane_percent": [0.0, 0.0], "strain_along_the_growth_percent": 0.02, "mean_bonds_A": {"Ga–O": 2.016, "Sc–O": 2.092}, "mean_B_O_B_angles_degrees": {"in the plane": 151.5, "across the plane": 150.3}, "electronic_permittivity_r2scan": 4.64, "share_of_exact_exchange": 0.216, "orbitals_of_the_edges_r2scan": {"valence": {"O 2p": 0.97, "La 5p": 0.009, "La 5d": 0.012}, "conduction": {"O 2p": 0.033, "Sc 3d": 0.555, "La 5d": 0.111, "La 4f": 0.298}}, "gap_eV": {"r²SCAN": 4.628, "HSE06": 5.992, "dielectric-dependent hybrid": 6.391, "that hybrid with spin–orbit coupling": 6.39}, "structure_before_relaxing_A": {"symbols": ["O", "O", "O", "O", "O", "O", "O", "O", "O", "O", "O", "O", "Ga", "Sc", "Sc", "Sc", "La", "La", "La", "La"], "cell": [[5.677, 0.0, 0.0], [0.0, 5.677, 0.0], [0.0, 0.0, 8.028]], "positions": [[1.277325, 1.561175, -0.200712], [4.115825, 1.277325, 0.200712], [1.561175, 4.399675, -0.200712], [4.399675, 4.115825, 0.200712], [0.283833, 0.0, 2.007], [2.554667, 2.8385, 2.007], [1.277325, 1.561175, 4.214712], [4.115825, 1.277325, 3.813288], [1.561175, 4.399675, 4.214712], [4.399675, 4.115825, 3.813288], [-0.283833, 0.0, 6.021], [3.122333, 2.8385, 6.021], [0.0, 0.0, 0.0], [2.8385, 2.8385, 0.0], [0.0, 0.0, 4.014], [2.8385, 2.8385, 4.014], [2.8385, 0.0, 2.007], [0.0, 2.8385, 2.007], [2.8385, 0.0, 6.021], [0.0, 2.8385, 6.021]]}, "structure_after_relaxing_A": {"symbols": ["O", "O", "O", "O", "O", "O", "O", "O", "O", "O", "O", "O", "Ga", "Sc", "Sc", "Sc", "La", "La", "La", "La"], "cell": [[5.677, 0.0, 0.0], [0.0, 5.677, 0.0], [0.017156, -0.01549, 8.02929]], "positions": [[1.203455, 1.575474, 7.65895], [4.102308, 1.188524, 0.379659], [1.591848, 4.472986, 7.64963], [4.490702, 4.086036, 0.37034], [0.514294, 0.128542, 1.950138], [2.325962, 2.982395, 1.999599], [1.155444, 1.685163, 4.40455], [3.99611, 1.134347, 3.611837], [1.698046, 4.527163, 4.417453], [4.538712, 3.976347, 3.62474], [5.179862, -0.144032, 6.079152], [3.368194, 2.679115, 6.029691], [-0.0, 0.0, 0.0], [2.8385, 2.8385, 0.0], [0.008578, -0.007745, 4.014645], [2.847078, 2.830755, 4.014645], [2.896204, -0.204076, 1.977484], [-0.037069, 2.614824, 1.971195], [2.797953, 0.188586, 6.051806], [0.054225, 3.046686, 6.058095]]}}], "superlattice": {"thicknesses_A": {"LaGa₀.₂₅Sc₀.₇₅O₃": 22.1, "PbHf₀.₂₅Ti₀.₇₅O₃": 25.7}, "atoms_held": [1, 3, 6, 8, 11, 14, 17, 20, 23, 26, 29, 31, 34, 36, 39, 42, 45, 48, 51, 53, 56, 59, 63, 66, 70, 73, 76, 79, 82, 85, 89, 92, 95, 98, 102, 105, 108, 111, 115, 118], "structure_before_relaxing_A": {"symbols": ["O", "O", "O", "O", "O", "O", "O", "O", "O", "O", "O", "O", "O", "O", "O", "O", "O", "O", "O", "O", "O", "O", "O", "O", "O", "O", "O", "O", "O", "O", "O", "O", "O", "Ga", "Ga", "Ga", "Sc", "Sc", "Sc", "Sc", "Sc", "Sc", "Sc", "Sc", "La", "La", "La", "La", "La", "La", "La", "La", "La", "La", "La", "O", "O", "O", "O", "O", "O", "O", "O", "O", "O", "O", "O", "O", "O", "O", "O", "O", "O", "O", "O", "O", "O", "O", "O", "O", "O", "O", "O", "O", "O", "O", "O", "O", "O", "O", "O", "O", "O", "O", "Hf", "Hf", "Hf", "Ti", "Ti", "Ti", "Ti", "Ti", "Ti", "Ti", "Ti", "Ti", "Ti", "Pb", "Pb", "Pb", "Pb", "Pb", "Pb", "Pb", "Pb", "Pb", "Pb", "Pb", "Pb", "Pb"], "cell": [[5.677, 0.0, 0.0], [0.0, 5.677, 0.0], [-0.005845, -0.045796, 47.747491]], "positions": [[1.180454, 1.545169, 47.377151], [1.203455, 1.575474, 7.65895], [1.220611, 1.559984, 15.68824], [4.119464, 1.173034, 8.408949], [4.13662, 1.157544, 16.438239], [1.568847, 4.44268, 47.367831], [1.591848, 4.472986, 7.64963], [1.609004, 4.457496, 15.67892], [4.507858, 4.070546, 8.39963], [4.525014, 4.055056, 16.42892], [0.514294, 0.128542, 1.950138], [0.53145, 0.113052, 9.979428], [0.548606, 0.097562, 18.008718], [2.325962, 2.982395, 1.999599], [2.343118, 2.966905, 10.028889], [2.360274, 2.951415, 18.058179], [1.155444, 1.685163, 4.40455], [1.1726, 1.669673, 12.43384], [1.189756, 1.654183, 20.46313], [3.99611, 1.134347, 3.611837], [4.013266, 1.118857, 11.641127], [4.030422, 1.103367, 19.670417], [1.698046, 4.527163, 4.417453], [1.715202, 4.511673, 12.446743], [1.732358, 4.496183, 20.476033], [4.538712, 3.976347, 3.62474], [4.555868, 3.960857, 11.65403], [4.573024, 3.945367, 19.68332], [5.179862, 5.532968, 6.079152], [5.197018, 5.517478, 14.108442], [3.368194, 2.679115, 6.029691], [3.38535, 2.663625, 14.058981], [3.402506, 2.648135, 22.088271], [-0.0, -0.0, 0.0], [0.017156, 5.66151, 8.02929], [0.034312, 5.64602, 16.05858], [2.855656, 2.82301, 8.02929], [2.872812, 2.80752, 16.05858], [0.008578, 5.669255, 4.014645], [0.025734, 5.653765, 12.043935], [0.04289, 5.638275, 20.073225], [2.847078, 2.830755, 4.014645], [2.864234, 2.815265, 12.043935], [2.88139, 2.799775, 20.073225], [2.896204, 5.472924, 1.977484], [2.91336, 5.457434, 10.006774], [2.930516, 5.441944, 18.036064], [5.639931, 2.614824, 1.971195], [5.657087, 2.599334, 10.000485], [5.674243, 2.583844, 18.029775], [2.797953, 0.188586, 6.051806], [2.815109, 0.173096, 14.081096], [0.054225, 3.046686, 6.058095], [0.071381, 3.031196, 14.087385], [0.088537, 3.015706, 22.116675], [1.501096, 1.420846, 23.860448], [1.484781, 1.419862, 31.757969], [1.468466, 1.418878, 39.65549], [4.253267, 1.411963, 24.250414], [4.236952, 1.410979, 32.147935], [4.220637, 1.409995, 40.045456], [4.210167, 1.454806, 0.195487], [1.509933, 4.17935, 23.859441], [1.493618, 4.178366, 31.756962], [1.477303, 4.177382, 39.654483], [4.262104, 4.170468, 24.249407], [4.245789, 4.169484, 32.146928], [4.229474, 4.1685, 40.044449], [4.219004, 4.213311, 0.19448], [0.280433, 5.63284, 26.102895], [0.264118, 5.631856, 34.000416], [0.247803, 5.630872, 41.897937], [2.650254, 2.796568, 26.055949], [2.633939, 2.795584, 33.95347], [2.617624, 2.7946, 41.850991], [1.45394, 1.377636, 28.179515], [1.437625, 1.376652, 36.077036], [1.42131, 1.375668, 43.974557], [4.292729, 1.377657, 27.826704], [4.276414, 1.376673, 35.724225], [4.260099, 1.375689, 43.621746], [1.454156, 4.212672, 28.180671], [1.437841, 4.211688, 36.078192], [1.421526, 4.210704, 43.975713], [4.292945, 4.212694, 27.82786], [4.27663, 4.21171, 35.725381], [4.260315, 4.210726, 43.622902], [5.482767, 5.635473, 22.00696], [5.466452, 5.634489, 29.904481], [5.450137, 5.633505, 37.802002], [5.433822, 5.632521, 45.699523], [3.096631, 2.793761, 29.951427], [3.080316, 2.792777, 37.848948], [3.064001, 2.791793, 45.746469], [0.0431, 5.634157, 24.054927], [0.026785, 5.633173, 31.952448], [0.01047, 5.632189, 39.849969], [2.8816, 2.795657, 24.054927], [2.865285, 2.794673, 31.952448], [2.84897, 2.793689, 39.849969], [2.8385, 2.8385, -0.0], [0.034943, 5.633665, 28.003688], [0.018628, 5.632681, 35.901209], [0.002313, 5.631697, 43.79873], [2.873443, 2.795165, 28.003688], [2.857128, 2.794181, 35.901209], [2.840813, 2.793197, 43.79873], [2.905476, 5.633436, 26.080734], [2.889161, 5.632452, 33.978255], [2.872846, 5.631468, 41.875776], [5.660301, 2.795399, 26.083712], [5.643986, 2.794415, 33.981233], [5.627671, 2.793431, 41.878754], [2.857724, 5.634877, 22.029121], [2.841409, 5.633893, 29.926642], [2.825094, 5.632909, 37.824163], [2.808779, 5.631925, 45.721684], [0.086584, 2.794931, 29.923663], [0.070269, 2.793947, 37.821184], [0.053954, 2.792963, 45.718705]]}, "structure_after_relaxing_A": {"symbols": ["O", "O", "O", "O", "O", "O", "O", "O", "O", "O", "O", "O", "O", "O", "O", "O", "O", "O", "O", "O", "O", "O", "O", "O", "O", "O", "O", "O", "O", "O", "O", "O", "O", "Ga", "Ga", "Ga", "Sc", "Sc", "Sc", "Sc", "Sc", "Sc", "Sc", "Sc", "La", "La", "La", "La", "La", "La", "La", "La", "La", "La", "La", "O", "O", "O", "O", "O", "O", "O", "O", "O", "O", "O", "O", "O", "O", "O", "O", "O", "O", "O", "O", "O", "O", "O", "O", "O", "O", "O", "O", "O", "O", "O", "O", "O", "O", "O", "O", "O", "O", "O", "Hf", "Hf", "Hf", "Ti", "Ti", "Ti", "Ti", "Ti", "Ti", "Ti", "Ti", "Ti", "Ti", "Pb", "Pb", "Pb", "Pb", "Pb", "Pb", "Pb", "Pb", "Pb", "Pb", "Pb", "Pb", "Pb"], "cell": [[5.677, 0.0, 0.0], [0.0, 5.677, 0.0], [-0.005845, -0.045796, 47.747491]], "positions": [[1.391536, 1.484966, 47.643569], [1.203455, 1.575474, 7.65895], [1.217634, 1.556302, 15.66939], [4.119464, 1.173034, 8.408949], [4.12957, 1.148095, 16.415717], [1.540594, 4.300945, 47.627213], [1.591848, 4.472986, 7.64963], [1.607066, 4.450769, 15.67605], [4.507858, 4.070546, 8.39963], [4.5165, 4.050511, 16.415398], [0.414373, 0.114762, 1.94341], [0.53145, 0.113052, 9.979428], [0.528887, 0.087475, 17.962086], [2.44073, 2.945959, 1.940875], [2.343118, 2.966905, 10.028889], [2.380701, 2.909197, 18.036506], [1.125009, 1.726746, 4.343249], [1.1726, 1.669673, 12.43384], [1.079986, 1.728875, 20.34682], [3.945097, 1.10363, 3.626551], [4.013266, 1.118857, 11.641127], [4.023709, 1.09601, 19.650077], [1.721644, 4.560644, 4.339846], [1.715202, 4.511673, 12.446743], [1.73496, 4.484797, 20.274261], [4.578748, 3.944942, 3.642989], [4.555868, 3.960857, 11.65403], [4.571954, 3.908707, 19.70658], [5.18775, 5.537876, 6.068869], [5.197018, 5.517478, 14.108442], [3.353378, 2.685705, 6.015287], [3.38535, 2.663625, 14.058981], [3.264535, 2.944673, 22.136563], [0.028518, -0.097088, 0.026995], [0.017156, 5.66151, 8.02929], [0.024337, 5.645403, 16.037269], [2.855656, 2.82301, 8.02929], [2.874388, 2.794946, 16.045056], [-0.01402, 5.690719, 3.999607], [0.025734, 5.653765, 12.043935], [0.050017, 5.616497, 19.992168], [2.862956, 2.841178, 3.996633], [2.864234, 2.815265, 12.043935], [2.854185, 2.745714, 20.039859], [2.855919, 5.522801, 1.913165], [2.91336, 5.457434, 10.006774], [2.913925, 5.415704, 18.013364], [5.662713, 2.698264, 1.927379], [5.657087, 2.599334, 10.000485], [5.673916, 2.582701, 18.014117], [2.795439, 0.191024, 6.029135], [2.815109, 0.173096, 14.081096], [0.051553, 3.052284, 6.042405], [0.071381, 3.031196, 14.087385], [0.051473, 2.922291, 22.039718], [1.458614, 1.530211, 23.792746], [1.484781, 1.419862, 31.757969], [1.495571, 1.418703, 39.68737], [4.353932, 1.568907, 24.16285], [4.236952, 1.410979, 32.147935], [4.296128, 1.516008, 40.001258], [4.182597, 1.424149, 0.3266], [1.455514, 4.198164, 23.817998], [1.493618, 4.178366, 31.756962], [1.439819, 4.169906, 39.686037], [4.217196, 4.283718, 24.312922], [4.245789, 4.169484, 32.146928], [4.139388, 4.272687, 40.003659], [4.332463, 4.21524, 0.358474], [0.234136, 5.813729, 26.114367], [0.264118, 5.631856, 34.000416], [0.168986, 5.763043, 41.944747], [2.645849, 2.918017, 26.065017], [2.633939, 2.795584, 33.95347], [2.668947, 2.901918, 41.890653], [1.445746, 1.490187, 28.173295], [1.437625, 1.376652, 36.077036], [1.410237, 1.487807, 43.979981], [4.295145, 1.486764, 27.873146], [4.276414, 1.376673, 35.724225], [4.276829, 1.476426, 43.742997], [1.445831, 4.319127, 28.147737], [1.437841, 4.211688, 36.078192], [1.435222, 4.315456, 43.979669], [4.282242, 4.323686, 27.853256], [4.27663, 4.21171, 35.725381], [4.26354, 4.299303, 43.730465], [5.385095, 5.478085, 22.051873], [5.485671, 5.764056, 29.905641], [5.450137, 5.633505, 37.802002], [5.506623, 5.759114, 45.830482], [3.083247, 2.913871, 29.959962], [3.080316, 2.792777, 37.848948], [3.048179, 2.901627, 45.811544], [0.050194, 5.661111, 24.055446], [0.026785, 5.633173, 31.952448], [0.00678, 5.595004, 39.877629], [2.920702, 2.784982, 24.026357], [2.865285, 2.794673, 31.952448], [2.876058, 2.746527, 39.823336], [2.793448, 2.75409, -0.003855], [0.041013, 5.513216, 28.008148], [0.018628, 5.632681, 35.901209], [-0.011351, 5.476077, 43.905563], [2.89047, 2.643103, 28.011514], [2.857128, 2.794181, 35.901209], [2.839968, 2.630219, 43.824885], [2.926844, 5.357236, 26.093863], [2.889161, 5.632452, 33.978255], [2.845893, 5.330603, 41.903713], [5.764231, 2.638315, 26.104569], [5.643986, 2.794415, 33.981233], [5.690266, 2.554798, 41.932415], [2.874165, 5.566314, 21.980778], [2.862565, 5.401719, 29.945925], [2.825094, 5.632909, 37.824163], [2.785546, 5.355565, 45.814031], [0.076309, 2.616883, 29.94679], [0.070269, 2.793947, 37.821184], [-0.029404, 2.51884, 45.79755]]}}, "run_times": ["r²SCAN relaxation of a strained layer in the DFT code, 4 runs (20 atoms): 52 to 191 s each on 16 vCPUs (AMD EPYC, Intel Xeon).", "r²SCAN bands and permittivity of a strained layer in the DFT code, 2 runs (20 atoms): 166 to 192 s each on 16 vCPUs (Intel Xeon).", "r²SCAN, HSE06, dielectric-dependent hybrid and spin–orbit levels of a strained layer in the DFT code, 2 runs (20 atoms): 189 to 304 s each on 16 vCPUs (AMD EPYC, Intel Xeon).", "r²SCAN relaxation of the superlattice (120 atoms): 453 s on 16 vCPUs (Intel Xeon)."]}